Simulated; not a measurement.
{"formula": "YTcO4Br", "space_group": "C2/m", "property": "relaxed structure and formation energy", "method": {"name": "r²SCAN", "program": "dft", "known_error": "On oxides and halides in our tests, it missed measured formation enthalpies by 0.07 eV per atom and volumes by 1% on average. Its competing phases and elements may have used any of our builds. Put on one zero, their energies agreed within 0.13 meV per atom in nine of ten, but about one magnetic run in fifty ended in another state."}, "notes": ["A learned potential took the relaxation's first steps, and DFT finished it. No distortion of lower symmetry was looked for, except any that an order of spins or orbitals brings, so the crystal may be unstable against one.", "The hull is built from a list of measured and predicted phases of these elements, in the same method. Most of those were relaxed by a learned potential and then loosely by DFT, which in a few left the potential's cell as it was.", "In our tests the cohesive energies of 22 transition metals missed by 0.4 eV per atom on average, and a compound carries its elements' errors in proportion.", "The density takes Tc's mass number as 98.", "A label such as O1 counts that element's sites, in the structure's order.", "Our list of phases has no other structure of this formula, so none was compared.", "Technetium has no stable isotope, so this crystal is radioactive.", "Its gap is called direct or indirect in the zone of the magnetic cell, which is twice as large as the crystal's primitive cell and folds its bands.", "r²SCAN can choose the wrong magnetic order, or give one to a crystal that really has none."], "caution": "Some of these results are doubtful; see the notes after them.", "structure": {"cell": {"a": 10.512, "b": 7.02, "c": 6.865, "beta": 104.37}, "sites": [["Y", "4i", 0.227, 0, 0.1055], ["Tc", "4i", 0.369, 0, 0.7197], ["O", "4i", 0.2894, 0, 0.4683], ["O", "4i", 0.4621, 0, 0.2111], ["O", "8j", 0.196, 0.3183, 0.1431], ["Br", "4i", 0.0123, 0, 0.7532]], "relaxed_in": "r²SCAN", "before_relaxation": {"source": "a calculated one from the Alexandria database", "space_group": "C2/m", "cell": {"a": 10.604, "b": 7.137, "c": 6.944, "beta": 104.57}, "sites": [["Y", "4i", 0.2261, 0, 0.1049], ["Tc", "4i", 0.3677, 0, 0.7202], ["O", "4i", 0.2889, 0, 0.4669], ["O", "4i", 0.4621, 0, 0.2116], ["O", "8j", 0.1976, 0.3178, 0.1436], ["Br", "4i", 0.011, 0, 0.7548]]}}, "values": {"formation_energy_eV_per_atom": -2.217, "energy_above_hull_meV_per_atom": 27, "cohesive_energy_eV_per_atom": 5.51, "band_gap_eV": 0.54, "gap_is_direct": true, "least_direct_gap_eV": 0.54, "density_g_per_cm3": 4.48, "volume_Å3_per_atom": 17.53, "magnetic_order": "antiferromagnetic", "kind_of_order_is_decided_in_this_method": false, "net_moment_μB_per_formula_unit": 0.0, "dimensions_of_bonding": 3, "is_polar": false, "nearest_neighbours_Å": {"Tc–O": 1.72, "Y–O": 2.28, "Y–Br": 2.87}, "neighbours": {"Y": "6 O at 2.28 to 2.43 Å and 2 Br at 2.87 and 2.91 Å [YO₆Br₂ triangular dodecahedron]", "Tc": "4 O (2 at 1.72 and 2 at 1.82 Å) [TcO₄ tetrahedron, angles 89 to 119°]", "O1": "1 Tc at 1.72 Å and 1 Y at 2.41 Å", "O2": "1 Tc at 1.72 Å and 1 Y at 2.40 Å", "O3": "1 Tc at 1.82 Å and 2 Y at 2.28 and 2.43 Å", "Br": "2 Y at 2.87 and 2.91 Å (106° apart)"}, "shortest_distances_of_other_pairs_Å": {"Y–Tc": 3.35, "Y–Y": 3.87}, "lowest_mixture_of_other_formulas": [{"formula": "YTc3O12", "space_group": "R3c", "share_of_atoms": 0.481, "formation_energy_eV_per_atom": -1.858, "structure_is_by_analogy": true}, {"formula": "YOBr", "space_group": "P4/nmm", "share_of_atoms": 0.338, "formation_energy_eV_per_atom": -3.231, "structure_is_from": "the Materials Project"}, {"formula": "TcO2", "space_group": "P2_1/c", "share_of_atoms": 0.113, "formation_energy_eV_per_atom": -1.667, "structure_is_from": "the Materials Project"}, {"formula": "Tc2O3Br4", "space_group": "C2/m", "share_of_atoms": 0.068, "formation_energy_eV_per_atom": -1.005, "structure_is_by_analogy": true}], "energy_above_that_mixture_meV_per_atom": 27}, "notes_on_the_results": {"notes": ["The lowest orders that were compared lie within 1 meV per magnetic atom of each other, so in this method the crystal would order only below about 10 K, if at all, unless other pairs of spins couple more strongly.", "Through its 6 O and 2 Br, Y shares edges with 3 Y and 1 Tc, and corners with 4 Tc. Through its 4 O, Tc shares an edge with 1 Y, and corners with 4 Y.", "The formation energy is relative to hcp Y (ferromagnetic in r²SCAN, unlike the real metal; the moments lower that metal by about 40 meV per Y atom), hcp Tc, O₂ molecules and solid Br₂.", "The magnetic order is undecided, since the lowest states are too close to rank with confidence.", "The gap depends on the order: in r²SCAN and on the same k-points, another state, with a net moment of 1.0 μB per formula unit, has a gap that is 0.17 eV narrower.", "Without a U, the gap in r²SCAN of a compound with moments on an open d shell can be several times too narrow."]}, "run_times": {"relaxation_and_ground_state": ["The learned potential PET-MAD, first guess at the structure, which DFT may not use (14 atoms): 11 s on 4 vCPUs (AMD EPYC).", "r²SCAN single point, 2 runs (14 atoms): 9 s (84 k-points, light settings) and 17 s (48 k-points, spin-polarised) on 4 vCPUs (Intel Xeon).", "r²SCAN single point, 20 runs (spin-polarised): from 8 s (14 atoms, 90 k-points, light settings) to 38 s (28 atoms, 48 k-points, light settings) on 16 vCPUs, summing to 6.2 min.", "r²SCAN relaxation (14 atoms, 84 k-points, spin-polarised, 8 steps): 22 s on 16 vCPUs (Intel Xeon).", "r²SCAN single point with band energies, 2 runs (28 atoms, 98 k-points, spin-polarised): 35 s (bands at 10 k-points) and 83 s (bands at 84 k-points) on 16 vCPUs (Intel Xeon).", "Together these used 2.3 vCPU-hours."]}}